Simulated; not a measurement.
{"formula": "Ta6Mo5Sn", "space_group": "Immm", "property": "optical response and colour of a metal", "method": {"name": "r²SCAN", "program": "dft", "known_error": "In our tests on 21 metals, its reflectance near 633 nm missed the measured one by 4 percentage points in the median, but by 19 to 28 in copper, TiN and AuAl₂, and in an earlier test by 38 in VN."}, "notes": ["The spectrum is that of independent particles, without local fields or spin–orbit coupling. The free electrons' damping isn't calculated, but taken as 0.1 eV. The transitions between bands are smeared by 0.1 eV, and their lifetimes, which would smooth peaks and dips, are left out.", "A reflectance is a flat surface's at normal incidence, and the colour is that of its mirror reflection in daylight. They and ε are means over polarisations. The film is free-standing and has that mean ε, and the sunlight is AM1.5G. The sphere is far smaller than the wavelength, and a value for a range is a mean over photon energy. The dip is the lowest clear local minimum from 390 to 750 nm, and its place is only rough.", "The lowest plasmon is taken as the first energy at which ε₁ rises through zero with an ε₂ under 2, or under 5 if that zero is sharp. The strongest peak of energy loss can lie far higher. Over 8 eV ε₁ often grazes zero, so the plasmon can be many eV wide, and another zero could have counted. Its energy hasn't been tested against measurement.", "The remaining notes are on the crystal's structure and ground state.", "r²SCAN puts grey tin, the reference for Sn, about 0.1 eV per atom too far below white tin, the metal (against the real difference in Mehl et al., arXiv:2010.07168). So a metal's formation energy can be about 0.1 eV too high for each Sn atom, as our fit to measured intermetallics also finds, with a wide scatter. That changes its energy above the hull only where elemental Sn is a competing phase."], "values": {"unscreened_plasma_energy_of_free_electrons_eV": 3.68, "least_unscreened_plasma_energy_over_polarisations_eV": 3.59, "polarisation_of_plasmon_and_onset": "none, as they are those of the mean ε", "lowest_plasmon_eV": 22.18, "interband_onset_eV": null, "reflectance_percent": {"450 nm": 53, "550 nm": 55, "633 nm": 59, "650 nm": 59}, "permittivity_at_633_nm": {"ε1": 1.9, "ε2": 29}, "dip_in_reflectance": {"wavelength_nm": 440, "reflectance_percent": 53}, "interband_ε2": {"0.5 eV": 74, "0.75 eV": 62, "1 eV": 39, "1.25 eV": 37, "1.5 eV": 37, "2 eV": 28, "3 eV": 22, "5 eV": 17}, "colour_CIELAB": {"L*": 79, "a*": 1, "b*": 2, "C*": 3}, "sunlight_absorbed_by_an_opaque_piece_percent": 40, "daylight_through_a_10_nm_film_percent": 17, "width_of_hyperbolic_range_eV": 0.0, "absorption_of_a_small_sphere_in_water_um2_per_um3": {"400 to 700 nm": 9.9, "700 to 1350 nm": 3.7}, "mean_interband_ε2_from_800_to_2500_nm": 47}, "structure": {"cell": {"a": 4.577, "b": 6.534, "c": 13.733}, "sites": [["Ta", "4g", 0, 0.2321, 0], ["Ta", "8l", 0, 0.2567, 0.3286], ["Mo", "2b", 0, 0.5, 0.5], ["Mo", "4i", 0, 0, 0.1687], ["Mo", "4j", 0.5, 0, 0.3396], ["Sn", "2c", 0.5, 0.5, 0]], "relaxed_in": "r²SCAN", "starting_structure": "a calculated one from the Alexandria database"}, "ground_state": {"method": "r²SCAN", "program": "dft", "energy_above_hull_meV_per_atom": 22, "magnetic_order": "none"}, "notes_on_the_results": {"notes": ["The free electrons' plasma energy is 3.68 eV (3.6 along a, 3.8 along b and 3.6 along c). The mean ε₁ first rises through zero at 1.02 eV, but with an ε₂ of 40 that is too damped to count as a plasmon. The lowest zero that is sharp, or has little loss, is the plasmon at 22.18 eV.", "The mean ε₂ of the transitions between bands is already over 1 at 0.3 eV, the lowest energy that is looked at, so no onset is given. A clear window, in which it stays under 1 just above the plasmon, is looked for only where the plasmon lies under 5 eV.", "At 633 nm, depending on the polarisation, it reflects 57% along a, 59% along b and 60% along c, a contrast of 3 points.", "The absorption of a small sphere of it in water has no strong, clear peak between 0.5 and 5 eV, but rises to 31 μm² per μm³ by 5 eV. The sphere's plasmon needs ε₁ near −3.5 and a small ε₂.", "From 3.71 eV to 3.97 eV, ε₁ is negative for one polarisation and positive for another, and that is the widest of several such stretches. But to count as hyperbolic it has to be larger in size than ε₂ in both, and no such range is 0.05 eV wide. Within that stretch it comes nearest at 3.77 eV, where ε is 0.29 + 21i along a, 0.18 + 21i along b and −0.23 + 20i along c."]}, "run_times": {"this_property": ["r²SCAN single point with independent-particle optics (12 atoms, 320 k-points, 160-point k-mesh for the optics, 198 bands, k·p interpolation between the k-points): 2.8 min on 4 vCPUs (AMD EPYC)."]}}